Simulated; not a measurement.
{"formula": "Ca2TaVO6", "space_group": "P-1", "property": "effective masses", "method": {"name": "r²SCAN+U without spin–orbit coupling or phonons, as the bare bands' conductivity masses, averaged over each edge's carriers at 300 K", "program": "The DFT code and BoltzTraP2 26.3.1"}, "notes": ["A carrier's mass is the harmonic mean over directions.", "The distance to the next band is the least at one k-point, among the states within 0.1 eV of the edge.", "The moments are held in their order, which a real crystal may have lost at 300 K. Another order, even of nearly the same energy, can halve or double a heavy mass.", "Values are capped at 50 mₑ. A heavier mass is only rough, and the interpolation's noise can make it far too light.", "These masses can depend strongly on the U, and with the same U two codes differed by a quarter in one of our tests. Real carriers in such a crystal may hop as small polarons, which are left out.", "The remaining notes are on the crystal's structure and ground state.", "In our tests on oxides, the gap in r²SCAN with a U missed measured ones by 0.5 eV on average, and was about as often too wide as too narrow.", "r²SCAN+U can choose the wrong magnetic order, or give one to a crystal that really has none.", "With a U, an order of the d orbitals can distort a crystal far more than it really does."], "caution": "Some of these results are doubtful; see the notes after them.", "values": {"electron_mass_mₑ": 0.99, "electron_masses_by_direction_mₑ": {"at 13° from [1−10]": 0.64, "at 13° from [110]": 0.69, "normal to the ab plane": "over 50"}, "electron_density_of_states_mass_mₑ": 2.2, "effective_density_of_conduction_states_at_300_K_per_cm3": 8.3e+19, "distance_to_the_next_conduction_band_of_its_spin_eV": 0.83, "hole_mass_mₑ": 8.1, "hole_masses_by_direction_mₑ": {"at 3° from the normal to the ab plane": 6.0, "at 3° from [110]": 7.2, "along [1−10]": 15}, "hole_density_of_states_mass_mₑ": 12, "effective_density_of_valence_states_at_300_K_per_cm3": 1e+21, "distance_to_the_next_valence_band_of_its_spin_eV": 0.01}, "structure": {"cell": {"a": 5.449, "b": 5.453, "c": 5.509, "alpha": 119.53, "beta": 119.31, "gamma": 90.35}, "sites": [["Ca", "2i", 0.2519, 0.7328, 0.4854], ["Ta", "1a", 0, 0, 0], ["V", "1e", 0.5, 0.5, 0], ["O", "2i", 0.1958, 0.6954, 0.0007], ["O", "2i", 0.2561, 0.1543, 0.9116], ["O", "2i", 0.2954, 0.2928, 0.4897]], "relaxed_in": "r²SCAN+U (U = 1 eV on V)", "starting_structure": "a calculated one from the Alexandria database"}, "ground_state": {"method": "r²SCAN+U", "program": "dft", "energy_above_hull_meV_per_atom": 17, "magnetic_order": "antiferromagnetic"}, "notes_on_the_results": {"notes": ["Electrons: 0.64 mₑ at 13° from [1−10], 0.69 at 13° from [110] and 1900 normal to the ab plane, with a harmonic mean of 0.99. Their density-of-states mass, with all bands and valleys, is 2.21 mₑ. At the edge's own wavevector, the next band of its spin lies 0.85 eV higher. Among the states within 0.1 eV of the edge, that vertical distance falls to about 0.83 eV.", "The gap of these bands, 0.98 eV, is well under HSE06's, 2.38, but HSE06 can overstate the gaps of such compounds, so either may be the nearer.", "The magnetic cell is twice as large as the crystal's primitive cell. That folds the bands, so the next band can be the same one, brought from another wavevector.", "The remaining notes are on the crystal's structure and ground state.", "The crystal's relaxation began in space group C2/m with 10 atoms in the primitive cell, and didn't keep that symmetry.", "The crystal lies 17 meV per atom above another structure of this formula, one from Alexandria in space group P2_1/c."], "on_the_method": {"known_error": "We have no test on magnets or on bands as narrow as its holes', whose masses depend strongly on the functional and the U, and whose real carriers often hop as small polarons."}}, "run_times": {"this_property": ["r²SCAN+U single point with band energies, 5 runs (20 atoms, 196 k-points, spin-polarised): from 36 s (bands at 266 k-points) to 61 s (bands at 320 k-points) on 16 vCPUs (AMD EPYC), summing to 3.6 min.", "BoltzTraP2, band interpolation and Boltzmann transport (20 atoms, 6 bands, 646 irreducible k-points): 7 s on 4 vCPUs (Intel Xeon).", "Together these used 58 vCPU-minutes."]}}